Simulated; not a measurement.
{"formula": "CrHfTiO6", "space_group": "P4_2nm", "property": "electronic permittivity and Born charges", "method": {"name": "HSE06 perturbation theory, with the ions held, on the structure from r²SCAN+U (U = 1 eV on Cr and 1.4 eV on Ti), in its magnetic order", "program": "dft", "known_error": "In our tests of HSE06 on 15 magnetic insulators, beside four in which it gave no value or didn't finish, the electronic permittivity was typically 6% from the measured one, and no crystal's mean error was much over 10%, except in two compounds of Eu, whose values were 20 and 51% too high."}, "notes": ["The indices and the reflectance, at normal incidence, hold well below the gap and above the vibrations, and the polarisability is by Clausius and Mossotti's relation. A single permittivity is a mean over directions, and the single index and the reflectance follow from the mean electronic permittivity. The principal indices are listed lowest first, and the birefringence is their spread.", "Tensors have x along a and y in the plane of a and b, and a Born tensor is that of the atom at its site's listed position, with a row for each direction of the field. An element's sites are numbered in the structure's order.", "The values leave out spin–orbit coupling.", "The remaining notes are on the crystal's structure and ground state.", "r²SCAN+U can choose the wrong magnetic order, or give one to a crystal that really has none."], "caution": "Some of these results are doubtful; see the notes after them.", "values": {"electronic_permittivity": 6.21, "refractive_index": 2.49, "principal_refractive_indices": [2.481, 2.498, 2.498], "birefringence": 0.017, "reflectance_below_the_gap": 0.183, "electronic_polarisability_Å3_per_formula_unit": 14.7, "electronic_permittivity_tensor": [[6.24, 0, 0], [0, 6.24, 0], [0, 0, 6.15]], "born_charges_e": [{"site": "Cr", "mean": 5.82, "tensor": [[5.82, -1.57, 0], [-1.57, 5.82, 0], [0, 0, 5.82]]}, {"site": "Hf", "mean": 6.1, "tensor": [[6.0, -0.3, 0], [-0.3, 6.0, 0], [0, 0, 6.31]]}, {"site": "Ti", "mean": 6.61, "tensor": [[6.55, -0.57, 0], [-0.57, 6.55, 0], [0, 0, 6.74]]}, {"site": "O1", "mean": -2.95, "tensor": [[-2.66, -1.24, -0.14], [-1.24, -2.66, -0.14], [0.03, 0.03, -3.53]]}, {"site": "O2", "mean": -3.08, "tensor": [[-3.11, -1.67, -0.29], [-1.67, -3.11, -0.29], [-0.31, -0.31, -3.03]]}, {"site": "O3", "mean": -3.24, "tensor": [[-3.42, -2.14, 0.17], [-2.14, -3.42, 0.17], [0.15, 0.15, -2.87]]}]}, "structure": {"cell": {"a": 4.616, "c": 9.126}, "sites": [["Cr", "2a", 0, 0, 0], ["Hf", "2a", 0, 0, 0.3308], ["Ti", "2a", 0, 0, 0.6694], ["O", "4c", 0.1859, 0.1859, 0.8353], ["O", "4c", 0.2013, 0.2013, 0.1562], ["O", "4c", 0.2083, 0.2083, 0.506]], "relaxed_in": "r²SCAN+U (U = 1 eV on Cr and 1.4 eV on Ti)", "starting_structure": "a calculated one from the Alexandria database"}, "ground_state": {"method": "r²SCAN+U", "program": "dft", "energy_above_hull_meV_per_atom": 90, "magnetic_order": "ferromagnetic"}, "notes_on_the_results": {"notes": ["Where the gap without exact exchange is narrow or closed, as it is here, HSE06's electronic permittivity can be far off.", "The structure's stability wasn't tested in HSE06. In r²SCAN+U a vibration at Γ is imaginary, at 101i cm⁻¹.", "The remaining notes are on the crystal's structure and ground state.", "In our tests on oxides of tetravalent or pentavalent Cr, so narrow a gap in r²SCAN with a U was typically a quarter of HSE06's. So it may be several times too narrow, though the only one that we could set against measurement was too wide."]}, "run_times": {"this_property": ["HSE06 single point (18 atoms, 75 k-points, spin-polarised): 4.2 min on 16 vCPUs (Intel Xeon).", "HSE06 DFPT permittivity and Born charges with their ground state (18 atoms, 75 k-points, further k-points of its own for the field's response, spin-polarised): 8.0 min on 32 vCPUs (Intel Xeon).", "Together these used 5.4 vCPU-hours."]}}